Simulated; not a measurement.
{"formula": "ZnSc6Se3S2", "space_group": "C2/m", "property": "electric field gradients and quadrupole couplings", "method": {"name": "r²SCAN", "program": "dft", "known_error": "In our tests on 74 crystals, 83 quadrupole couplings of various elements lay typically 10% from the measured ones, and within 25% four times in five, though small ones can be far off."}, "notes": ["The gradients are for atoms at rest. Vzz is the tensor's principal value of largest size. A coupling is the size of eQVzz/h, for the isotope's tabulated quadrupole moment Q (Stone, IAEA, INDC(NDS)-0833, 2021). A site's number counts its element's sites in the structure's order."], "caution": "Some of these results are doubtful; see the notes after them.", "structure": {"cell": {"a": 6.571, "b": 11.369, "c": 6.63, "beta": 109.25}, "sites": [["Zn", "2a", 0, 0, 0], ["Sc", "4i", 0.2546, 0, 0.7681], ["Sc", "8j", 0.2435, 0.166, 0.2333], ["Se", "2d", 0, 0.5, 0.5], ["Se", "4h", 0, 0.1677, 0.5], ["S", "4g", 0, 0.3338, 0]], "relaxed_in": "r²SCAN", "starting_structure": "a calculated one from the Alexandria database"}, "values": {"sites": {"Zn": {"Vzz_1e21_V_per_m2": 0.39, "asymmetry": 0.23, "isotope": "67Zn", "quadrupole_coupling_size_MHz": 1.16, "highest_NQR_line_MHz": 0.344}, "Sc1": {"Vzz_1e21_V_per_m2": -2.2, "asymmetry": 0.09, "Vzz_axis": "along its bonds to Se and Zn", "isotope": "45Sc", "quadrupole_coupling_size_MHz": 11.7, "highest_NQR_line_MHz": 2.5}, "Sc2": {"Vzz_1e21_V_per_m2": -2.3, "asymmetry": 0.04, "Vzz_axis": "along its bonds to Se and Zn", "isotope": "45Sc", "quadrupole_coupling_size_MHz": 12.2, "highest_NQR_line_MHz": 2.62}, "Se1": {"Vzz_1e21_V_per_m2": 2.64, "asymmetry": 0.18}, "Se2": {"Vzz_1e21_V_per_m2": 1.93, "asymmetry": 0.48}, "S": {"Vzz_1e21_V_per_m2": -0.08, "asymmetry": 0.61, "isotope": "33S", "quadrupole_coupling_size_MHz": 0.139, "highest_NQR_line_MHz": 0.074}}}, "ground_state": {"method": "r²SCAN", "program": "dft", "energy_above_hull_meV_per_atom": 45, "magnetic_order": "none"}, "notes_on_the_results": {"notes": ["At Zn, Se1, Se2 and S, a coarser mesh of k-points may change the gradient by up to a quarter, or by 0.04 × 10²¹ V/m² where it is small."]}, "run_times": {"this_property": ["r²SCAN single point with electric field gradients, 2 runs (12 atoms): 16 s (448 k-points) and 22 s (768 k-points) on 16 vCPUs (AMD EPYC)."]}}